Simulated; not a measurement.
{"formula": "Ba4SbAsO", "space_group": "I4mm", "property": "dielectric response", "method": {"name": "r²SCAN perturbation theory for the field, and r²SCAN+rVV10 finite displacements for the vibrations, at 0 K", "program": "dft", "known_error": "In our tests against measurements, in r²SCAN, electronic permittivities of main-group and closed-shell compounds were typically 4% too high (65 crystals), and static ones from 20 to 40 were 16% off (20, mostly measured at room temperature)."}, "notes": ["In our tests on crystals that have gaps under 1.5 eV and no Pb or Bi, the electronic permittivity was up to 40% off.", "The indices and the reflectance, at normal incidence, hold well below the gap and above the vibrations, and the polarisability is by Clausius and Mossotti's relation. A single permittivity is a mean over directions, and the single index and the reflectance follow from the mean electronic permittivity. The principal indices are listed lowest first, and the birefringence is their spread.", "Tensors have x along a and y in the plane of a and b, and a Born tensor is that of the atom at its site's listed position, with a row for each direction of the field. An element's sites are numbered in the structure's order.", "The listed frequencies are harmonic, at Γ and transverse, with each degenerate set given once. Stability away from Γ wasn't calculated.", "The static permittivity is for a cell that keeps its shape, so it leaves out any part from a piezoelectric strain.", "The values leave out spin–orbit coupling.", "The remaining notes are on the crystal's structure and ground state.", "Without spin–orbit coupling, a narrow gap in r²SCAN+rVV10 of a compound of Sb, Te, Hg or Tl can be too wide as well as too narrow.", "With spin–orbit coupling a gap in r²SCAN+rVV10 is usually too narrow, so it needn't be nearer the real one than the gap without."], "caution": "Some of these results are doubtful; see the notes after them.", "structure": {"cell": {"a": 5.152, "c": 18.189}, "sites": [["Ba", "2a", 0, 0, 0], ["Ba", "2a", 0, 0, 0.3555], ["Ba", "4b", 0, 0.5, 0.163], ["Sb", "2a", 0, 0, 0.8051], ["As", "2a", 0, 0, 0.5342], ["O", "2a", 0, 0, 0.1422]], "relaxed_in": "r²SCAN+rVV10", "starting_structure": "a calculated one from the Open Quantum Materials Database"}, "values": {"static_permittivity": 25.8, "electronic_permittivity": 7.72, "ionic_permittivity": 18.1, "refractive_index": 2.78, "principal_refractive_indices": [2.744, 2.794, 2.794], "birefringence": 0.051, "reflectance_below_the_gap": 0.221, "electronic_polarisability_Å3_per_formula_unit": 39.8, "static_permittivity_tensor": [[30.4, 0, 0], [0, 30.4, 0], [0, 0, 16.5]], "electronic_permittivity_tensor": [[7.81, 0, 0], [0, 7.81, 0], [0, 0, 7.53]], "born_charges_e": [{"site": "Ba1", "mean": 2.65, "tensor": [[2.55, 0, 0], [0, 2.55, 0], [0, 0, 2.85]]}, {"site": "Ba2", "mean": 2.41, "tensor": [[2.45, 0, 0], [0, 2.45, 0], [0, 0, 2.33]]}, {"site": "Ba3", "mean": 2.61, "tensor": [[2.78, 0, 0], [0, 2.68, 0], [0, 0, 2.39]]}, {"site": "Sb", "mean": -3.5, "tensor": [[-3.58, 0, 0], [0, -3.58, 0], [0, 0, -3.35]]}, {"site": "As", "mean": -3.62, "tensor": [[-3.51, 0, 0], [0, -3.51, 0], [0, 0, -3.83]]}, {"site": "O", "mean": -3.17, "tensor": [[-3.37, 0, 0], [0, -3.37, 0], [0, 0, -2.78]]}], "infrared_active_frequencies_cm-1": [44, 56, 79, 80, 81, 106, 107, 121, 139, 239, 258], "permittivity_that_each_adds": [4.61, 0.17, 0.59, 0.16, 7.69, 1.78, 0.4, 0.03, 0.5, 1.61, 0.5], "other_optical_frequencies_cm-1": [55], "highest_polar_longitudinal_frequency_cm-1": 288}, "ground_state": {"method": "r²SCAN+rVV10", "program": "dft", "energy_above_hull_meV_per_atom": 0, "magnetic_order": "none"}, "notes_on_the_results": {"notes": ["The least direct gap is only 0.92 eV in r²SCAN+rVV10, whose gaps are usually too narrow, so the electronic permittivity and the figures that grow with it may be too large. In our tests r²SCAN's ε∞ was 7% above measurement in GaAs, but 29% in Cu₂O, whose band edge has d states.", "Of the 18.1 that the ions add to the mean permittivity, 7.69 comes from the vibration at 81 cm⁻¹ (kinetic energy 70% As and 27% Ba), 4.61 from that at 44 cm⁻¹ (88% Ba) and 1.78 from that at 106 cm⁻¹ (70% Sb and 25% Ba). The polar vibrations' mean frequency, weighted by what each adds and taken over inverse squares, is 67 cm⁻¹.", "The lowest optical vibration's kinetic energy is 88% Ba, and the highest one's 93% O."]}, "run_times": {"this_property": ["r²SCAN+rVV10 finite-difference Γ-point phonons with their ground state (7 atoms, 100 k-points): 48 s on 16 vCPUs (AMD EPYC).", "r²SCAN DFPT permittivity and Born charges with their ground state (7 atoms, 100 k-points, 600-point k-mesh for the density and further k-points of its own for the field's response): 65 s on 16 vCPUs (AMD EPYC).", "Together these used 30 vCPU-minutes."]}}